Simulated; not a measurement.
{"formula": "Bi4Cu4S9", "space_group": "Pnma", "property": "point defect", "of": {"defect": "Cu vacancy", "site": ["Cu", "4c", 0.3053, 0.25, 0.6575]}, "method": {"name": "HSE06 supercell at one k-point, with the atoms held where r²SCAN left them after a search in PBEsol, and corrected for its size", "program": "VASP 6.6.1, with our DFT code for the band gap and the permittivities, and pydefect 0.10.1 for the correction"}, "notes": ["The remaining notes are on the crystal's structure and ground state.", "The ground state's band edges weren't searched for again with spin–orbit coupling, so its gap with that may be too wide. The ground state's two gaps alone don't show whether spin–orbit coupling has inverted the bands.", "r²SCAN puts Cu's and Ag's filled d levels too high, so such a compound's gap is typically 0.6 to 1.1 eV too narrow, and can close.", "With spin–orbit coupling a gap in r²SCAN is usually too narrow, unless the bands are inverted, so it needn't be nearer the real one than the gap without."], "caution": "Some of these results are doubtful; see the notes after them.", "structure": {"cell": {"a": 31.896, "b": 3.924, "c": 11.616}, "sites": [["Bi", "4c", 0.0275, 0.25, 0.1302], ["Bi", "4c", 0.2205, 0.25, 0.8524], ["Bi", "4c", 0.3918, 0.25, 0.2644], ["Bi", "4c", 0.4097, 0.25, 0.896], ["Cu", "4c", 0.0153, 0.25, 0.5816], ["Cu", "4c", 0.1362, 0.25, 0.1122], ["Cu", "4c", 0.1947, 0.25, 0.5657], ["Cu", "4c", 0.3053, 0.25, 0.6575], ["S", "4c", 0.0203, 0.25, 0.3691], ["S", "4c", 0.0303, 0.25, 0.8842], ["S", "4c", 0.0857, 0.25, 0.6089], ["S", "4c", 0.1435, 0.25, 0.9195], ["S", "4c", 0.154, 0.25, 0.4027], ["S", "4c", 0.1899, 0.25, 0.2473], ["S", "4c", 0.2628, 0.25, 0.5068], ["S", "4c", 0.3165, 0.25, 0.1733], ["S", "4c", 0.4023, 0.25, 0.6683]], "relaxed_in": "r²SCAN", "starting_structure": "a measured one from the Crystallography Open Database"}, "values": {"host_band_gap_eV": 1.55, "stable_charges": [0, -1], "further_charges_may_be_stable": true, "transition_levels": [{"charges": "0/-1", "above_valence_band_eV": null, "below_conduction_band_eV": null}]}, "ground_state": {"method": "r²SCAN", "program": "our DFT code", "energy_above_hull_meV_per_atom": 17, "magnetic_order": "none"}, "notes_on_the_results": {"notes": ["Charges from +3 to −1 were calculated, in a supercell of 204 atoms whose images lie 11.6 Å apart. There, at one mean-value k-point, away from Γ, VASP relaxed 13 defect structures with PBEsol, and then, with r²SCAN, the best at each charge that the defect held. A relaxation stops, often at its first step in the second functional, once it is predicted to gain under 4 meV more in the first or 8 meV in the second, and that gain is counted. One that runs out of steps may have up to 50 meV left. The size correction (after Kumagai and Oba) uses a static permittivity of 22 to 103 by axis. Of three sites it is on the one that is lowest at a charge of +1, by 0.14 and 0.21 eV in PBEsol. Its other charges were started only there, and on another site its levels may differ. Of the four sites that Cu has, only three were calculated.", "VASP then ran HSE06 on two of the defect's structures and on the perfect cell, with the atoms held. Those are the states that were stable in r²SCAN or might become so, and the hybrid hasn't tested any other charge. The valence-band top is the perfect cell's highest level, moved by r²SCAN's step from its k-point to the true top, and the gap of 1.5 eV is HSE06's by our DFT code. These values leave out spin–orbit coupling, which narrows the ground state's gap by 0.48 eV.", "As the Fermi level rises through the gap, the defect's charge goes from 0 to −1. (0/−1) isn't settled: at a charge of 0, the search for a trapped hole found only one that is spread over many atoms, whose depth this method can't give. It isn't known whether the defect can turn positive.", "Counting from the valence-band top, the study from r²SCAN's energies, in the same gap, has (0/−1) not settled.", "At a charge of −1, its 3 nearest S (at first 2.22 Å away) move about 0.1 Å inwards.", "These further numbers aren't settled. By HSE06's own states, at 0 and −1, (0/−1) lies 0.14 eV inside the valence band. The energy of so spread a hole depends on the cell. At its one k-point, the perfect crystal's highest filled level lies 0.17 eV below the valence-band top, and the hole gains up to 0.03 eV by exchange with itself.", "The remaining notes are on the crystal's structure and ground state.", "Learned potentials relaxed some other structures of this formula and put them higher, and DFT didn't calculate them, so one may still be lower."], "on_the_method": {"known_error": "This sort of defect wasn't checked systematically, but donors' levels deeper than 0.1 eV were 0.3 eV from measured ones on average, and anion vacancies' 0.5 eV."}}, "run_times": {"this_property": ["Our DFT code, r²SCAN single point (68 atoms, 10 k-points): 23 s on 16 vCPUs (AMD EPYC).", "Our DFT code, HSE06 single point with band energies (68 atoms, 6 k-points, bands at 3 k-points): 16 min on 32 vCPUs (Intel Xeon).", "Our DFT code, r²SCAN single point with band energies (68 atoms, 16 k-points, bands at 4 k-points): 26 s on 16 vCPUs (AMD EPYC).", "Our DFT code, r²SCAN DFPT Γ-point phonons, permittivity and Born charges with their ground state (68 atoms, 20 k-points, 88-point k-mesh for the density and further k-points of its own for the field's response): 23 min on 32 vCPUs (AMD EPYC).", "pydefect, finite-size charge corrections, 22 runs: 4 to 13 s each on 4 vCPUs, summing to 2.3 min.", "Its runs, timed or not, include those on the perfect crystal, and the semilocal search for the defect's structures."]}}